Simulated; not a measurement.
{"material": "amorphous Ta₄₂Hf₃₀Sr₁₅Zr₁₃ oxide", "family": "amorphous high-κ oxides", "design": {"base": "Ta", "second": "Sr", "second_percent": 15, "third": "Zr", "third_percent": 13, "fourth": "Hf", "fourth_percent": 30, "nitrogen": 0}, "nominal_atomic_percent": {"Hf": 9.8, "O": 67.32, "Sr": 4.9, "Ta": 13.73, "Zr": 4.25}, "method": "The learned potential PET-MAD-S 1.6 cooled 6 melts of about 102 atoms (starting temperature 4400 to 4500 K) at 96 to 99 K/ps, with its pressure corrected to DFT's, to 45% of their starting temperature, and then to 300 K in a few ps. r²SCAN+rVV10 then relaxed each glass's atoms and volume at 0 K. Springs kept the hot anions from pairing. So fast a quench leaves more disorder than a real glass has, and the composition may really crystallise or unmix. VASP then calculated the cells in r²SCAN+rVV10 at one k-point, without spin. A learned potential proposes how the ions follow a strain or a field, and directions in which it slides are pinned. That can leave one cell's modulus a fifth too high. The moduli are Voigt's averages, an upper bound. Neighbours are counted within 1.32 times the cation's usual distance to its three nearest anions, and their means are over the cations. The mean bond length averages each kind of bond's median. The formation energy is from the elements' crystals and molecules, with no correction. The electrons' responses are plain r²SCAN's. The spectrum is of independent electrons on a finer mesh, with the empty bands raised by HSE06's shift. Tauc's line is fitted where α is 30,000 to 200,000 per cm, and no gap is given where it ends well below the cells' lowest transitions. The index is at 633 nm, from ε∞ in a finite field, with that spectrum's dispersion.", "check_against_measurements": {"summary": "Against measurements on dense films and bulk glasses of oxides and oxynitrides, this method's mean error, and its root-mean-square error in a change, were: density 1% low and 5% (45 cases); Young's modulus 18% low and 21% (29 cases); index 1% high and 3% (34 cases); dielectric constant κ 3% low and 37% (76 cases); Tauc gap 13% low and 23% (31 cases, and 1 with no value). Over amorphous materials of all sorts, they were 1% high and 2% for 50 bond lengths, and 1% high and 13% for 53 coordination numbers. No formation energy or thermal conductivity was compared.", "properties": {"density": {"bar": "met", "least_change_taken_as_resolved": "12%"}, "Young's modulus": {"bar": "missed, with an error in a change of 21% (23% among films), against a bar of 11% and 64% for predicting no change", "least_change_taken_as_resolved": "26%"}, "refractive index": {"bar": "missed, with an error in a change of 4.1% among films, against a bar of 3.5% and 19% for predicting no change", "least_change_taken_as_resolved": "7%"}, "dielectric constant κ": {"bar": "missed, with an error in a change of 37% (45% among films), against a bar of 15% and 90% for predicting no change", "least_change_taken_as_resolved": "57%"}, "Tauc gap": {"bar": "missed, with an error in a change of 23%, against a bar of 9% and 39% for predicting no change", "least_change_taken_as_resolved": "26%"}, "mean bond length": {"bar": "missed, with an error in a change of 2.7% among films, against a bar of 2% and 22% for predicting no change", "least_change_taken_as_resolved": "4%"}, "mean coordination number": {"bar": "missed, with an error in a change of 13% (15% among films), against a bar of 10% and 69% for predicting no change", "least_change_taken_as_resolved": "17%"}}}, "density_g_per_cm3": {"mean": 7.479, "standard_error": 0.1, "cells": 6}, "youngs_modulus_gpa": {"mean": 105.551, "standard_error": 7.775, "cells": 6}, "refractive_index": {"mean": 2.044, "standard_error": 0.012, "cells": 4}, "static_dielectric_constant": {"mean": 17.585, "standard_error": 0.882, "cells": 4}, "tauc_gap_ev": {"mean": 4.936, "standard_error": 0.057, "cells": 4}, "mean_coordination": {"mean": 6.24, "standard_error": 0.035, "cells": 6}, "mean_bond_length_angstrom": {"mean": 2.146, "standard_error": 0.004, "cells": 6}, "formation_energy_ev_per_atom": {"mean": -3.385, "standard_error": 0.006, "cells": 6}, "neighbours": {"Hf": {"O": {"number": 6.417, "median_distance_angstrom": 2.105}}, "O": {"Hf": {"number": 0.934, "median_distance_angstrom": 2.105}, "Sr": {"number": 0.536, "median_distance_angstrom": 2.603}, "Ta": {"number": 1.155, "median_distance_angstrom": 1.972}, "Zr": {"number": 0.403, "median_distance_angstrom": 2.135}}, "Sr": {"O": {"number": 7.367, "median_distance_angstrom": 2.603}}, "Ta": {"O": {"number": 5.667, "median_distance_angstrom": 1.972}}, "Zr": {"O": {"number": 6.385, "median_distance_angstrom": 2.135}}}, "spectrum": {"note": "Near and below the gap it includes the defect states that so fast a quench leaves.", "photon_energy_ev": [3.9, 4.4, 4.9, 5.4, 5.9, 6.4, 6.9, 7.4, 7.9], "epsilon_2": [0.0, 0.0, 0.018, 0.375, 1.445, 2.976, 4.269, 4.748, 4.972]}, "notes_on_the_results": {"remarks": ["HSE06's highest filled and lowest empty levels at Γ, which may be a defect's, lie 4.62, 4.93, 4.82, 5.12 eV apart in the cells. It puts the six levels on each side of the gap 1.08 eV further apart, on average, than r²SCAN does.", "Tauc's line is fitted to the cells' mean r²SCAN spectrum of independent electrons, raised by that much, where α is 30,000 to 200,000 cm⁻¹. α first reaches 10,000 cm⁻¹ at 5.15 eV and 100,000 cm⁻¹ at 5.70 eV.", "The cells' own indices are 2.038, 2.059, 2.014, 2.065, and those cells' mean density is 7.496 g/cm³."]}, "run_times": ["melt and quench on the learned potential PET-MAD-S 1.6 (with VASP's single points, to correct its pressure), 6 runs (101 to 104 atoms): 3,739 to 4,314 s each on 4 vCPUs (Intel Xeon).", "r²SCAN+rVV10 relaxation in VASP, 6 runs (101 to 104 atoms): 425 to 2,055 s each on 16 vCPUs (AMD EPYC, Intel Xeon).", "r²SCAN response to a field in VASP, 4 runs (101 to 104 atoms): 1,502 to 2,838 s each on 16 vCPUs (AMD EPYC, Intel Xeon).", "r²SCAN+rVV10 force constants in VASP, 4 runs (101 to 104 atoms): 664 to 1,543 s each on 16 vCPUs (AMD EPYC).", "r²SCAN+rVV10 elastic constants in VASP, 6 runs (101 to 104 atoms): 869 to 2,617 s each on 16 vCPUs (AMD EPYC, Intel Xeon).", "HSE06 levels in VASP, 4 runs (101 to 104 atoms): 237 to 562 s each on 16 vCPUs (AMD EPYC, Intel Xeon).", "r²SCAN optical spectrum in VASP, 4 runs (101 to 104 atoms): 622 to 1,370 s each on 16 vCPUs (AMD EPYC, Intel Xeon)."]}